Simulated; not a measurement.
{"formula": "Mo2O2(PO4)(P2O7)", "space_group": "P-1", "property": "magnetic ground state among collinear orders", "method": {"name": "r²SCAN+U (U = 2.7 eV on Mo)", "program": "dft", "known_error": "On oxides and halides with a U in our tests, it told rightly whether a magnet has a net moment or is an antiferromagnet in 158 of 184, missed measured ordered moments by 0.3 μB on average, and gave an order to 10 of 11 that really have none. Its competing phases and elements may have used one too. Put on one zero, their energies agreed within 0.13 meV per atom in nine of ten, but about one magnetic run in fifty ended in another state."}, "notes": ["The moments are spins alone, and a site's is that within a sphere whose radius is about 0.4 of its atom's shortest bond. That holds only a third to three quarters of a 4d or 5d ion's spin.", "A label such as Mo2 counts that element's sites, in the structure's order.", "The gap in r²SCAN+U may be too narrow, but a U on Mo or W can also open a gap in a crystal that is really a metal.", "A U can give moments to a compound with one d electron that really has none, as it does the metal SrVO₃, and VO₂, whose ions really pair."], "caution": "Some of these results are doubtful; see the notes after them.", "structure": {"cell": {"a": 6.343, "b": 6.905, "c": 12.435, "alpha": 81.47, "beta": 87.13, "gamma": 76.01}, "sites": [["Mo", "2i", 0.1939, 0.1721, 0.128], ["Mo", "2i", 0.2411, 0.1864, 0.6212], ["P", "2i", 0.1345, 0.3778, 0.3543], ["P", "2i", 0.2621, 0.9914, 0.8786], ["P", "2i", 0.2769, 0.7446, 0.3141], ["O", "2i", 0.0787, 0.8109, 0.3856], ["O", "2i", 0.0949, 0.5038, 0.6383], ["O", "2i", 0.105, 0.8526, 0.8756], ["O", "2i", 0.1413, 0.4178, 0.0832], ["O", "2i", 0.1614, 0.2131, 0.2783], ["O", "2i", 0.2193, 0.1679, 0.7892], ["O", "2i", 0.2413, 0.2767, 0.46], ["O", "2i", 0.2365, 0.0669, 0.9895], ["O", "2i", 0.2696, 0.8669, 0.2021], ["O", "2i", 0.282, 0.5195, 0.2936], ["O", "2i", 0.3296, 0.9389, 0.6251], ["O", "2i", 0.479, 0.7299, 0.377], ["O", "2i", 0.4925, 0.8546, 0.8717]], "relaxed_in": "r²SCAN+U (U = 2.7 eV on Mo)", "starting_structure": "a calculated one from the Alexandria database"}, "values": {"magnetic_order": "ferromagnetic", "kind_of_order_is_decided_in_this_method": false, "net_moment_μB_per_formula_unit": 1.0, "magnetisation_T": 0.045, "site_moments_μB": {"Mo2": 0.43, "O11": -0.1}, "list_of_orders": [{"order": "spins opposed in none of the Mo2–Mo2 pairs at 4.87 Å, none at 5.28 Å, all at 5.66 Å and none at 9.90 Å", "energy_meV_per_magnetic_atom": -0.3}, {"order": "spins opposed in none of the Mo2–Mo2 pairs at 4.87 Å, none at 5.28 Å, all at 5.66 Å and all at 9.90 Å", "energy_meV_per_magnetic_atom": -0.3}, {"order": "spins opposed in all of the Mo2–Mo2 pairs at 4.87 Å, none at 5.28 Å, none at 5.66 Å and all at 9.90 Å", "energy_meV_per_magnetic_atom": -0.3}, {"order": "spins opposed in all of the Mo2–Mo2 pairs at 4.87 Å, none at 5.28 Å, none at 5.66 Å and none at 9.90 Å", "energy_meV_per_magnetic_atom": -0.3}, {"order": "parallel spins", "energy_meV_per_magnetic_atom": 0}]}, "ground_state": {"method": "r²SCAN+U", "program": "dft", "energy_above_hull_meV_per_atom": 0}, "notes_on_the_results": {"notes": ["By their coarse meshes of k-points, the list's energies can be several meV off.", "The lowest orders that were compared lie within 1 meV per magnetic atom of each other, so in this method the crystal would order only below about 10 K, if at all, unless other pairs of spins couple more strongly.", "The magnetic order is undecided, since the lowest states are too close to rank with confidence. One of them has opposed spins and no net moment, and the values are for another.", "No state is clearly lower than this one, of those found from 17 collinear starts. The list's distances and energies, per magnetic atom, are from rougher runs with fewer k-points, on the structure relaxed from parallel spins. With the full k-points, and relaxed only where that promised a gain, the best other state lies 0.3 meV per magnetic atom lower. That is so slight that parallel spins are shown by convention. The gap depends on the order: in r²SCAN+U and on the same k-points, another state, with opposed spins and no net moment, has a gap that is 0.15 eV wider. The list leaves out further states, from −0.2 up. The atoms that count as magnetic here are half of the Mo.", "The electrons with a U may settle in several states, and this is the lowest that a search found in this cell."]}}